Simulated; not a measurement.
{"formula": "RuRh4", "space_group": "I4/m", "property": "Mössbauer parameters", "of": {"nucleus": "99Ru"}, "method": {"name": "r²SCAN", "program": "dft", "known_error": "In our tests its isomer shifts missed 11 measured ones by 0.06 mm/s on average, of a range of 1.9."}, "notes": ["The parameters are for atoms at rest. Velocities are for the γ ray of 89.4 keV. The coupling is eQVzz, for the excited level's tabulated quadrupole moment Q of +231 mb (Stone, IAEA, INDC(NDS)-0833, 2021).", "The isomer shift is against Ru metal, from the density at the nucleus by a straight line that is fitted to the measured shifts of 11 sites. Four of those are complex ions, which we calculated in salts of our own choice. We haven't compared this nucleus's calculated couplings with measured ones."], "values": {"sites": {"Ru": {"isomer_shift_mm_per_s": -0.08, "quadrupole_coupling_mm_per_s": 0.02, "Vzz_1e21_V_per_m2": 0.26, "asymmetry": 0, "Vzz_axis": "along c"}}}, "structure": {"cell": {"a": 6.003, "c": 3.792}, "sites": [["Ru", "2a", 0, 0, 0], ["Rh", "8h", 0.2018, 0.3977, 0]], "relaxed_in": "r²SCAN", "starting_structure": "a calculated one from the Alexandria database"}, "ground_state": {"method": "r²SCAN", "program": "dft", "energy_above_hull_meV_per_atom": 19, "magnetic_order": "none"}, "notes_on_the_results": {"notes": ["By Löwdin's projections, Ru's d orbitals hold 7.17 electrons, and dxy + dx²−y² − (dxz + dyz)/2 − dz² is +0.01, with z along the axis of Vzz. These counts move charge from anions to cations, so they compare only between sites with like neighbours, and to about 0.03 electron. A positive imbalance makes Vzz more positive, but uneven p orbitals, which aren't counted, often outweigh it."]}, "run_times": {"this_property": ["r²SCAN single point with electric field gradients (5 atoms, 6,000 k-points): 19 s on 16 vCPUs (Intel Xeon).", "r²SCAN single point with electric field gradients (5 atoms, 2,916 k-points): 26 s on 4 vCPUs (Intel Xeon).", "r²SCAN single point (5 atoms, 1,296 k-points): 27 s on 4 vCPUs (Intel Xeon).", "Together these used 8.6 vCPU-minutes."]}}